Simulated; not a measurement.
{"formula": "ZrSi", "space_group": "Pnma", "property": "relaxed structure and ground state", "method": {"name": "BLYP", "program": "dft", "in_general": "The crystal is relaxed with density functional theory in a plane-wave PAW code, using BLYP, a GGA functional, with spin. DFT starts from a learned potential's guess (PET-MAD or PET-OMat) where that lies near the starting structure, and from the starting structure too where the guess goes far. A few collinear magnetic orders are tried wherever a moment survives, and the relaxation keeps the starting symmetry unless such an order lowers it. All this is at 0 K, for perfectly ordered crystals, without zero-point energy, spin–orbit coupling, a Hubbard U or long-range dispersion forces."}, "structure": {"cell": {"a": 7.134, "b": 3.849, "c": 5.386}, "sites": [["Zr", "4c", 0.1756, 0.25, 0.1254], ["Si", "4c", 0.0446, 0.25, 0.6404]], "relaxed_in": "BLYP", "starting_structure": "a calculated one from the Materials Project", "before_relaxation": {"space_group": "Pnma", "cell": {"a": 7.007, "b": 3.793, "c": 5.317}, "sites": [["Zr", "4c", 0.1752, 0.25, 0.1246], ["Si", "4c", 0.0427, 0.25, 0.6369]]}}, "values": {"volume_Å3_per_atom": 18.49, "density_g_per_cm3": 5.36, "formation_energy_eV_per_atom": -0.718, "band_gap_eV": 0.0, "magnetic_order": "none"}, "notes_on_the_results": {"notes": ["Relaxed ZrSi: space group Pnma, 8 atoms in the primitive cell, 18.49 Å³ per atom, 5.36 g/cm³", "Neighbours: Zr has 7 Si at 2.77 to 3.00 Å and 6 Zr (2 at 3.44 and 4 at 3.48 Å). Si has 2 Si at 2.53 Å and 7 Zr at 2.77 to 3.00 Å.", "Formation energy: −0.718 eV per atom, from hcp Zr (space group P6_3/mmc) and Si (space group Fd-3m).", "Magnetism: no moments. No lower state came from starting with parallel spins.", "Band gap (BLYP): none, as the valence and conduction bands overlap, by at least 0.58 eV. The density of states at the Fermi level, averaged over about 0.1 eV, is 0.24 per eV per atom."]}, "run_times": {"this_calculation": ["BLYP single point, 5 runs (8 atoms): from 6 s (210 k-points, light settings) to 13 s (600 k-points) on 4 vCPUs (Intel Xeon), summing to 41 s.", "BLYP relaxation (8 atoms, 280 k-points, 5 steps): 13 s on 4 vCPUs (Intel Xeon).", "BLYP single point with band energies, 3 runs (8 atoms, 280 k-points): from 6 s (bands at 32 k-points) to 16 s (bands at 270 k-points) on 4 vCPUs, summing to 29 s.", "BLYP single point with band energies (8 atoms, 280 k-points, bands at 845 k-points): 12 s on 16 vCPUs (Intel Xeon).", "Together these used 8.7 vCPU-minutes."]}}